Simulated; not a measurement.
{"formula": "ZnBeSe2", "space_group": "Cm", "property": "spin–orbit splittings at the band edges", "method": {"name": "r²SCAN with spin–orbit coupling", "program": "dft", "known_error": "In our tests on 11 semiconductors with no atom heavier than tellurium, r²SCAN's split-off energies were typically 5% under the measured ones (in Carrier and Wei, arXiv:cond-mat/0403409), while its gaps are usually too narrow, and its spin splittings have had only one test against measurement (Sakano et al., arXiv:1205.3005)."}, "notes": ["The bands, and so the gap, were made self-consistent with spin–orbit coupling, with no atom moved.", "The remaining notes are on the crystal's structure and ground state.", "The gap in r²SCAN is typically 20 to 30% too narrow, by our tests."], "structure": {"cell": {"a": 12.651, "b": 3.815, "c": 6.663, "beta": 99.62}, "sites": [["Zn", "2a", 0, 0, 0], ["Zn", "2a", 0.244, 0, 0.7361], ["Be", "2a", 0.4933, 0, 0.4861], ["Be", "2a", 0.7489, 0, 0.2486], ["Se", "2a", 0.1955, 0, 0.0757], ["Se", "2a", 0.4391, 0, 0.7872], ["Se", "2a", 0.6731, 0, 0.5305], ["Se", "2a", 0.9292, 0, 0.3205]], "relaxed_in": "r²SCAN", "starting_structure": "a calculated one from the Alexandria database"}, "values": {"r²SCAN_gap_without_the_coupling_eV": 3.01, "r²SCAN_gap_with_the_coupling_eV": 2.92, "valence_top_at": "Γ", "conduction_bottom_at": "Γ", "valence_split_off_energy_eV": 0.39, "valence_spin_splitting_meV": 0, "valence_spin_splitting_coefficient_α_eV_Å": 0.22, "conduction_spin_splitting_meV": 0, "conduction_spin_splitting_coefficient_α_eV_Å": "under 0.05"}, "ground_state": {"method": "r²SCAN", "program": "dft", "energy_above_hull_meV_per_atom": 19, "magnetic_order": "none"}, "notes_on_the_results": {"notes": ["Without the coupling, the valence edge at Γ has three levels within 191 meV. With it, the second pair of levels there lies 122 meV lower than the first, and the third 477 meV lower. That fits one threefold level which the crystal field has split, with a split-off energy of 394 meV, though the levels' orbitals weren't examined.", "Without the coupling, the conduction edge isn't a threefold level that lies clear of the other bands, so it gets no split-off energy.", "Spins at the valence edge: the band's two branches lie within 1 meV of each other. Near Γ they part by 2αk, with a linear coefficient α of 0.22 eV Å along [0 1 0] and next to nothing across it. The spins keep mostly to one axis, roughly along [3 0 1]. Their component along it makes up 99% of their squared length, with each direction of k weighted by its splitting squared. Rashba's pattern makes up 56% of the spins' squared length, with the same weights.", "Spins at the conduction edge: the band's two branches lie within 1 meV of each other. Near Γ they have no splitting that is linear in k, or one with a coefficient under 0.05 eV Å. The fit gives about 0.032, which is too small to be resolved here."]}, "run_times": {"this_property": ["r²SCAN+SOC single point with band energies (8 atoms, 72 k-points, with a search for the band edges over many further k-points): 23 s on 16 vCPUs (AMD EPYC)."]}}